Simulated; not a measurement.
{"formula": "Ba6PdAg", "space_group": "R-3", "property": "electric field gradients and quadrupole couplings", "method": {"name": "r²SCAN", "program": "our DFT code", "known_error": "These runs use our DFT code's usual PAW data, as the ground state did."}, "notes": ["The gradients are for atoms at rest. Vzz is the tensor's principal value of largest size. A coupling is the size of eQVzz/h, for the isotope's tabulated quadrupole moment Q (Stone, IAEA, INDC(NDS)-0833, 2021).", "The gradients are those of the magnetic state, whose order, uneven filling of the orbitals or slight distortion can give a site a gradient or an asymmetry that the structure's symmetry forbids. Where it makes a site's atoms differ, the largest is given. An NQR line leaves out the hyperfine field of that order, which would split it.", "The remaining notes are on the crystal's structure and ground state.", "r²SCAN can give a metal moments that are too large, or that the real one lacks, and can choose the wrong order."], "caution": "Some of these results are doubtful; see the notes after them.", "values": {"sites": {"Ba": {"Vzz_1e21_V_per_m2": -7.11, "asymmetry": 0.32, "Vzz_axis": "at 21° to its shortest bond (to Pd)", "isotope": "137Ba", "quadrupole_coupling_size_MHz": 40.6, "highest_NQR_line_MHz": 20.6}, "Pd": {"Vzz_1e21_V_per_m2": 0.4, "asymmetry": 0.0, "isotope": "105Pd", "quadrupole_coupling_size_MHz": 6.34, "highest_NQR_line_MHz": 1.9}, "Ag": {"Vzz_1e21_V_per_m2": 1.08, "asymmetry": 0.0}}}, "structure": {"cell": {"a": 8.038, "c": 23.064}, "sites": [["Ba", "18f", -0.0008, 0.3209, 0.9192], ["Pd", "3a", 0, 0, 0], ["Ag", "3b", 0, 0, 0.5]], "relaxed_in": "r²SCAN", "starting_structure": "a calculated one from the Alexandria database"}, "ground_state": {"method": "r²SCAN", "program": "our DFT code", "energy_above_hull_meV_per_atom": null, "magnetic_order": "ferromagnetic", "kind_of_order_is_decided_in_this_method": false}, "notes_on_the_results": {"notes": ["The gradient at Pd is what is left of large parts that cancel. In our repeats of gradients over 0.3 × 10²¹ V/m² that passed our other checks, our DFT code's and VASP's sizes differed by over a quarter at 3 of 36 sites of Pd.", "At Pd and Ag, a coarser mesh of k-points may change the gradient by up to a quarter, or by 0.04 × 10²¹ V/m² where it is small.", "The remaining notes are on the crystal's structure and ground state.", "The magnetic order is undecided, since no order with opposed spins was tried.", "We don't give the energy above the hull, which is in doubt."]}, "run_times": {"this_property": ["Our DFT code, r²SCAN single point with electric field gradients (8 atoms, 10×10×10 k-mesh, spin-polarised): 6.8 min on 16 vCPUs (Intel Xeon).", "Our DFT code, r²SCAN single point with electric field gradients on a coarser k-mesh as a check (8 atoms, 448 k-points, spin-polarised): 76 s on 16 vCPUs (Intel Xeon).", "Together these used 2.1 vCPU-hours."]}}